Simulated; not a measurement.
{"fragment": "AlClI2", "formula": "AlClI2", "face": "Al₃Ta(110)", "about": "Part of a network of reactions for the thermal atomic layer deposition of Al3Ta on itself. The slab was cut from the crystal at rev-vdW-DF2's lattice (a = 3.846, c = 8.550 Å), and is 8.1 Å thick, with its lowest 57% of atoms held and Al outermost. In rev-vdW-DF2 it had the lowest surface energy of 23 endings of 9 low-index faces that aren't polar, each in its smallest cell, at chemical potentials midway between those of the film's equilibria with its two neighbouring solids. In rev-vdW-DF2's tests of this slab with Cl, CO and an adatom, a finer k-mesh than the energies' moved an energy of adsorption by up to 0.01 eV (0.7%), a wider cell (where the site was the same) by 0.01 eV (0.6%), and more held layers by 0.04 eV (2.3%), where the percentages are of those energies' mean size.", "method": "Plane-wave PAW DFT. rev-vdW-DF2 made the structures and vibrations, from starts that learned potentials proposed, and r²SCAN+rVV10, optB88-vdW and RPBE are single points on those structures. optB88-vdW is close kin to rev-vdW-DF2, so their agreement shows little, and RPBE has no dispersion, so it binds large fragments too weakly. A star marks what is adsorbed. Each fragment is alone in its cell on a clean face, where a film that grows is crowded and rough. Energies are electronic, with no zero-point energy unless they say so. The slab is Al66Ta18, with its lowest 48 atoms held, in a cell of 1.40 nm² by 25 Å, with a dipole correction. Its k-mesh is 2×2 shifted for structures and 3×3 for energies, which are extrapolated from a Gaussian smearing of 0.2 eV. Each energy had a search for lower electronic states. rev-vdW-DF2's also tested for a magnet, and the other methods have spin only where it found one. Free molecules and solids were relaxed in rev-vdW-DF2 too, in cells and meshes of their own, and each method has one cutoff for them and the slab. Atoms count as bonded within 1.22 times the sum of their covalent radii plus 0.1 Å, and hollows of different stacking aren't told apart. Wavenumbers are with the slab held still, so by the reduced mass the stretch of a bond to one of its atoms is too low, by up to about half where that atom is much the lighter.", "search": "The learned potential PET-MAD relaxed 112 starts, which were made by docking it at random sites. It then tried 64 changes to the lowest. Another learned potential relaxed 144 more starts. DFT relaxed 4 of the proposed structures.", "known_errors": ["Against 9 binding energies of H, O and small molecules on Ru, Rh and Ir, derived from measurements, the mean absolute error was 0.33 eV (29% of the mean size) in rev-vdW-DF2, 0.49 (43%) in r²SCAN+rVV10, 0.33 (29%) in optB88-vdW and 0.29 (25%) in RPBE. In rev-vdW-DF2, all of them were too strong. RPBE's error is mostly that of NH₃ and two alkanes, which it binds too weakly or not at all. In rev-vdW-DF2, 7 differences between them of over 0.2 eV (0.61 on average) were 25% off, and 100% had the right sign. So rev-vdW-DF2 missed our pass mark (0.2 eV and 25%, with differences under 50% off and 85% right in sign). Trends between faces are barely tested. No measured case had a halogen, a precursor or a large ligand, or was on Mo or a compound.", "In all 26 whole reactions that were checked against tabulated enthalpies (of metal halides, carbonyls and RuO₄), all four methods put the way from the gaseous precursor to the film too far uphill, by a mean 1.6 to 1.9 eV a molecule (47% to 57% of the mean size). Their spread doesn't show this error, and how it's shared among the steps is unknown.", "A random 75 early fragments were searched again, about three times as hard and from another seed. In rev-vdW-DF2 that found a state over 0.1 eV lower (3% of a mean formation energy) in 6 of them, by at most 0.8 eV. The larger ones among them had had about 50 to 65 starts on PET-MAD, where later ones have 112."], "first_starts_that_became_something_else_on_PET-MAD": {"AlClI* + I*": 3, "AlI2* + Cl*": 1}, "adsorption_energy_eV": {"reaction": "AlClI2(g) → AlClI2*", "rev-vdW-DF2": -2.58, "r²SCAN+rVV10": -2.68, "optB88-vdW": -2.53, "RPBE": -1.55, "range": "1.13 eV, 48% of their mean size (0.15 eV without RPBE)", "signs": "agree"}, "formation_energy_eV": {"reaction": "Al(solid) + HCl(g) + 2 HI(g) → AlClI2* + 1.5 H2(g)", "rev-vdW-DF2": -5.38, "r²SCAN+rVV10": -5.6, "optB88-vdW": -5.58, "RPBE": -4.29, "range": "1.31 eV, 25% of their mean size (0.22 eV without RPBE)", "signs": "agree"}, "desorption": {"about": "Whole, by detailed balance with an ideal gas, assuming that every collision sticks with no barrier, on 15 sites a nm². It may react sooner. The adsorbate's atoms vibrate harmonically on a rigid slab, with imaginary modes and those under 50 cm⁻¹ raised to that, which understates the entropy of what is loosely bound.", "°C": [200, 300, 400], "rev-vdW-DF2_zero_point_change_on_adsorbing_eV": 0.01, "free_energy_of_adsorption_at_10_Pa_eV": {"rev-vdW-DF2": [-1.19, -0.92, -0.65], "r²SCAN+rVV10": [-1.29, -1.02, -0.75], "optB88-vdW": [-1.15, -0.87, -0.6], "RPBE": [-0.17, 0.1, 0.37]}, "log10_rate_constant_per_s": {"rev-vdW-DF2": [-9.1, -4.5, -1.3], "r²SCAN+rVV10": [-10.1, -5.4, -2.0], "optB88-vdW": [-8.6, -4.1, -0.9], "RPBE": [1.8, 4.5, 6.4], "range": [11.9, 9.9, 8.4], "range_without_RPBE": [1.5, 1.3, 1.1]}}, "in_rev-vdW-DF2": {"bonded": "Al to 4 Al and 1 Ta; Cl to 1 Al; I to 1 Al (×2)", "bonds_to_the_slab_Å": {"Al1–Ta(s)": [2.69], "Al1–Al(s)": [2.89, 2.92, 3.01, 3.05], "Cl2–Al(s)": [2.42], "I3–Al(s)": [2.9], "I4–Al(s)": [3.02]}, "own_bonds_Å": {"Al1–Cl2": 2.33, "Al1–I3": 2.7, "Al1–I4": 2.68}, "bader_charge_e": -0.98, "bader_charges_e": {"Al1": 1.28, "Cl2": -0.87, "I3": -0.7, "I4": -0.69}, "work_function_eV": {"clean": 4.01, "with_it": 4.35}, "d_band_centre_of_the_bonded_atoms_when_clean_eV": 0.47, "largest_move_of_a_slab_atom_Å": 0.1, "wavenumbers_cm-1": "20 28 39 61 70 90 102 146 161 262 287 321", "structure_Å": "Al1 0.00 0.00 1.48; Cl2 1.57 1.46 2.41; I3 0.62 -2.23 2.87; I4 -2.03 1.12 2.82; Ta(s) -0.03 -0.08 -1.21; Al(s) 1.38 -2.27 0.06; Al(s) -1.43 2.09 0.03; Al(s) -1.43 -2.23 -0.04; Al(s) 1.39 2.11 0.08"}, "run_times": ["a search for a fragment's poses with the learned potential PET-MAD (88 atoms): 537 s on 16 vCPUs (Intel Xeon).", "relaxations with a learned potential, and not DFT (88 atoms): 17 s on one shared H100.", "rev-vdW-DF2 relaxation of a slab, 5 runs (84 to 88 atoms): 35 to 202 s each on 16 vCPUs (AMD EPYC, Intel Xeon).", "rev-vdW-DF2 single point on a slab, with a search for lower electronic states, 3 runs (84 to 88 atoms): 18 to 240 s each on 16 vCPUs (AMD EPYC).", "r²SCAN+rVV10 single point on a slab, with a search for lower electronic states, 2 runs (84 to 88 atoms): 126 to 337 s each on 16 vCPUs (AMD EPYC, Intel Xeon).", "optB88-vdW single point on a slab, with a search for lower electronic states, 2 runs (84 to 88 atoms): 29 to 52 s each on 16 vCPUs (AMD EPYC).", "RPBE single point on a slab, with a search for lower electronic states, 2 runs (84 to 88 atoms): 28 to 58 s each on 16 vCPUs (AMD EPYC).", "rev-vdW-DF2 force constants of an adsorbate by finite differences in the DFT code (88 atoms): 271 s on 16 vCPUs (AMD EPYC)."]}